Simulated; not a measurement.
{"formula": "Ca2AuGe3", "space_group": "Fmmm", "property": "Mössbauer parameters", "of": {"nucleus": "197Au"}, "method": {"name": "r²SCAN", "program": "dft", "known_error": "Those of linear gold(I) were 11 to 38% too small, and those of square-planar gold(III) up to 1.9 mm/s off, most of all where the measured one is near zero."}, "notes": ["Spin–orbit coupling is left out, which can move the gradients at and beside Au. In our tests it moved some heavy elements' by next to nothing, and Bi's in Bi₂Se₃ by over half.", "The line was fitted to shifts from −1.47 to +2.45 mm/s, so one outside that range may be further off."], "values": {"sites": {"Au": {"isomer_shift_mm_per_s": null, "quadrupole_splitting_mm_per_s": 2.83, "Vzz_1e21_V_per_m2": 26.7, "asymmetry": 0.02, "Vzz_axis": "along b"}}}, "structure": {"cell": {"a": 8.482, "b": 8.706, "c": 14.692}, "sites": [["Ca", "8f", 0.25, 0.25, 0.25], ["Ca", "8h", 0, 0.2491, 0], ["Au", "8i", 0, 0, 0.3334], ["Ge", "8i", 0, 0, 0.1649], ["Ge", "16n", 0.2479, 0, 0.0823]], "relaxed_in": "r²SCAN", "starting_structure": "a calculated one from the Alexandria database"}, "ground_state": {"method": "r²SCAN", "program": "dft", "energy_above_hull_meV_per_atom": 4, "magnetic_order": "none"}, "notes_on_the_results": {"notes": ["The parameters are for atoms at rest. Velocities are for the γ ray of 77.3 keV. The splitting has the sign of eQVzz, for the ground level's tabulated quadrupole moment Q of +547 mb (Stone, IAEA, INDC(NDS)-0833, 2021).", "At Au the isomer shift comes out as +3.44 mm/s.", "By Löwdin's projections in the DFT code, Au's d orbitals hold 9.60 electrons, and dxy + dx²−y² − (dxz + dyz)/2 − dz² is −0.09, with z along the axis of Vzz. These counts move charge from anions to cations, so they compare only between sites with like neighbours, and to about 0.03 electron. A positive imbalance makes Vzz more positive, but uneven p orbitals, which aren't counted, often outweigh it.", "The isomer shift is against a source in Pt, from the density at the nucleus by a straight line that is fitted to the measured shifts of 12 sites. It misses those by nearly a fifth of their range, so the shift isn't given as a value."]}, "run_times": {"this_property": ["r²SCAN single point with electric field gradients (12 atoms, 768 k-points): 80 s on 4 vCPUs (Intel Xeon).", "r²SCAN single point with electric field gradients on a coarser k-mesh as a check (12 atoms, 360 k-points): 84 s on 4 vCPUs (Intel Xeon).", "r²SCAN single point (12 atoms, 360 k-points): 22 s on 16 vCPUs (Intel Xeon).", "Together these used 17 vCPU-minutes."]}}